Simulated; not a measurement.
{"formula": "Ba2SmInSe5", "space_group": "Cmc2_1", "property": "surface energy and band edges", "of": {"face": "(0 2 1)", "terminations": ["half a plane of Se, with Se at 0.75 Å beneath it as cut", "half a plane of Se, with Se at 0.29 Å beneath it as cut"]}, "method": {"name": "r²SCAN+rVV10 on a slab", "program": "our DFT code"}, "notes": ["The cut leaves half of one plane on each side, and a face that ends in a whole plane can have very different values.", "The cut breaks 10.0 Ba–Se (3.31 to 3.86 Å), 2.8 In–Se (2.71 Å) and 2.8 Sm–Se (3.11 Å) bonds per nm², for the two new faces together.", "The slab's two sides differ, so its energy and stress are their means, and any pair of numbers is in the order of the terminations.", "The slab is bare and stoichiometric. A learned potential (PET-OMat) chose its cut.", "The remaining notes are on the crystal's structure and ground state.", "Sm is calculated as trivalent, with its 4f electrons held in the core, so their moment and levels are left out. Its PAW file is pslibrary's, regenerated with an added f projector that was set by agreement with VASP.", "Sm's empty 4f level may really lie below the conduction band, and narrow the gap.", "The gap in r²SCAN+rVV10 is typically 20 to 30% too narrow, by our tests."], "caution": "Some of these results are doubtful; see the notes after them.", "structure": {"cell": {"a": 4.302, "b": 18.905, "c": 13.325}, "sites": [["Ba", "4a", 0, 0.1164, 0], ["Ba", "4a", 0, 0.1312, 0.3675], ["Sm", "4a", 0, 0.211, 0.6646], ["In", "4a", 0, 0.4486, 0.2449], ["Se", "4a", 0, 0.0481, 0.6322], ["Se", "4a", 0, 0.2909, 0.021], ["Se", "4a", 0, 0.3143, 0.3158], ["Se", "4a", 0, 0.3588, 0.6813], ["Se", "4a", 0, 0.4948, 0.9166]], "relaxed_in": "r²SCAN+rVV10", "starting_structure": "a measured one from the Crystallography Open Database", "slab": {"atoms": 54, "thickness_A": 23.1, "surface_cell": {"a": 4.3, "b": 16.48, "gamma": 82.5}}}, "values": {"mean_surface_energy_J_per_m2": null, "ionisation_energy_eV": null, "electron_affinity_eV": null}, "ground_state": {"method": "r²SCAN+rVV10", "program": "our DFT code", "energy_above_hull_meV_per_atom": 0, "magnetic_order_without_4f_moments": "none"}, "notes_on_the_results": {"notes": ["As cut, the slab has an electric field inside, from a polar cut or from charge that passes between its sides, and it wasn't relaxed. Another termination of this face needn't have one. Such a field tilts a slab's levels, and makes its energy depend on its thickness. So its figures are unreliable, and none is given as a value."], "on_the_method": {"known_error": "None applies, since it gives no value."}}, "run_times": {"this_property": ["The learned potential PET-OMat, first guess at the structure, which DFT may not use (18 atoms): 8 s on 4 vCPUs (Intel Xeon).", "The learned potential PET-OMat, screening and relaxations of candidate slabs, 5 runs (at most 128 atoms): from 50 s (1 face) to 5.0 min (14 faces) on 16 vCPUs, summing to 12 min.", "Our DFT code, r²SCAN+rVV10 relaxation in a fixed cell (36 atoms, 8 k-points, cell with vacuum, 7 steps): 6.3 min on 4 vCPUs (Intel Xeon 6975P-C).", "Our DFT code, r²SCAN+rVV10 relaxation in a fixed cell, 5 runs (cell with vacuum): from 76 s (54 atoms, 8 k-points, 5 steps) to 25 min (180 atoms, 3 k-points, 8 steps) on 16 vCPUs (Intel Xeon), summing to 41 min.", "Our DFT code, r²SCAN+rVV10 relaxation in a fixed cell (90 atoms, 18 k-points, cell with vacuum, 8 steps): 13 min on 32 vCPUs (Intel Xeon).", "Our DFT code, r²SCAN+rVV10 single point, 9 runs: from 47 s (18 atoms, 30 k-points) to 7.0 min (54 atoms, 10 k-points, cell with vacuum) on 4 vCPUs (Intel Xeon), summing to 17 min.", "Our DFT code, r²SCAN+rVV10 single point, 4 runs: from 6 s (54 atoms, 21 k-points, cell with vacuum) to 19 s (108 atoms, 18 k-points, cell with vacuum) on one H100 GPU, summing to 44 s.", "Our DFT code, r²SCAN+rVV10 single point, 19 runs: from 16 s (36 atoms, 8 k-points, cell with vacuum) to 24 min (90 atoms, 26 k-points, cell with vacuum) on 16 vCPUs, summing to 2.2 h.", "Our DFT code, r²SCAN+rVV10 single point (180 atoms, 14 k-points, cell with vacuum): 39 min on 32 vCPUs (Intel Xeon).", "Our DFT code, r²SCAN+rVV10 single point with band energies, 2 runs (cell with vacuum): 7.1 min (54 atoms, 21 k-points, bands at 21 k-points) and 20 min (90 atoms, 26 k-points, bands at 14 k-points) on 16 vCPUs (Intel Xeon).", "Our DFT code, r²SCAN+rVV10 single point with band energies, 2 runs (18 atoms, 20 k-points, bands at 1 k-point): 24 to 41 s each on 4 vCPUs (Intel Xeon).", "Our DFT code, r²SCAN+rVV10 single point with band energies (180 atoms, 4 k-points, bands at 11 k-points, cell with vacuum): 20 min on 32 vCPUs (Intel Xeon).", "Our DFT code, HSE06 single point (18 atoms, 20 k-points): 3.4 min on 32 vCPUs (Intel Xeon).", "Our DFT code, HSE06 single point, unfinished (36 atoms, 8 k-points, cell with vacuum): 10 h on 16 vCPUs (Intel Xeon).", "Our DFT code, HSE06 single point, out of memory (108 atoms, 2 k-points, cell with vacuum): 23 s on 16 vCPUs (Intel Xeon).", "Together these used 259 vCPU-hours and 44 s of an H100.", "These runs were for 7 cuts of its faces together."]}}